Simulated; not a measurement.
{"material": "amorphous Er₀.₆Si₀.₄O₁.₇ on GaN", "family": "amorphous insulators on GaN and silicon carbide", "design": {"channel": "GaN", "host": "Er", "guest": "Si", "share": 0.4, "nitrogen": 0}, "what": "one periodic stack of amorphous Er₀.₆Si₀.₄O₁.₇ and GaN(0001), with two interfaces", "formula": "Er24Ga120H18N120O77Si16", "method": "Quenched from the melt with the learned potential PET-MAD, and partly relaxed in r²SCAN (our DFT code) with the channel's inner planes held. The barriers use this stack's line-up, HSE06 edges for the channel, and dielectric-dependent PBE0 edges for the vibrating glass. The channel is two mirrored halves, whose backs are capped with hydrogen and face each other across a gap.", "check_against_measurements": {"summary": "Barriers for holes were compared with 18 photoemission values from three groups, mostly of simple oxides on GaN. A change of insulator within one group's values was 0.63 eV off, against 1.03 eV for predicting no change, but among the metal oxides alone it was hardly better than predicting no change. Barriers for electrons failed the same check (1.6 eV off, no better than no change), and oxynitrides, the interface's own dipole and the other properties are unchecked.", "properties": {"barrier for holes": {"bar": "missed, with an error in a change of 0.63 eV, where 0.5 was allowed and predicting no change gives 1.03", "least_change_taken_as_resolved": "0.65 eV"}}, "failed": {"barrier for electrons": "an error in a change of 1.63 eV, against a bar of 0.50 and 1.60 for predicting no change"}}, "known_limit": "Against 12 measured cases on GaN and SiC, ten of this method's conduction edges were within about 0.8 eV, as often high as low. MgO's was about 3 eV too low, and that of an oxide of Al and Ti 1.5 eV too high. So a change in the barrier for electrons between insulators was no better than predicting none. Where our DFT code holds a lanthanide's 4f shell in the core, it uses pslibrary's PAW files with an added f projector. That projector was set by agreement with VASP, so a repeat in VASP isn't wholly independent.", "caveats": ["The learned potential treated Er as Y. DFT has Er with its 4f shell in the core, so the edges leave out any 4f levels.", "By our own rule, a cell is partly crystallised if its cations' strongest Bragg peak is over half a perfect crystal's. Glassy ones have 0.15 to 0.4 of it, and some lie between.", "The hybrid's gaps of these glasses can miss those of real films by about 2 eV either way. Silica's is 9.9 eV against a measured 8.9 (Afanas'ev and Stesmans, 2000), and MgO's barriers on GaN are 2.3 eV for holes and 0.1 for electrons, against a measured 1.2 and 2.8 (Supardan and colleagues, 2019)."], "quench_ps": 13.8, "partly_crystallised": false, "strongest_bragg_peak_of_the_cations": 0.157, "barriers_ev": {"electrons": 2.526, "holes": 1.17}, "r2scan_gap_at_one_k_point_ev": 2.395, "largest_force_left_ev_angstrom": 0.12, "structure_from_learned_potential": {"lattice_angstrom": [[9.567, 5.524, 0.0], [-9.567, 5.524, 0.0], [0.0, 0.0, 45.689]], "sites_fractional": [["Ga", 0.9977, 0.5017, 0.6147], ["Ga", 0.1668, 0.8349, 0.6098], ["Ga", 0.9974, 0.9992, 0.6138], ["Ga", 0.1699, 0.3345, 0.6169], ["Ga", 0.3272, 0.6668, 0.6122], ["Ga", 0.3233, 0.1575, 0.6123], ["Ga", 0.5009, 0.4997, 0.6143], ["Ga", 0.6544, 0.8263, 0.6139], ["Ga", 0.4985, 0.0017, 0.6149], ["Ga", 0.6585, 0.3259, 0.6151], ["Ga", 0.8287, 0.6729, 0.6126], ["Ga", 0.8342, 0.1615, 0.6177], ["N", 0.1595, 0.6625, 0.5982], ["N", 0.3355, 0.9991, 0.5982], ["N", 0.1602, 0.1665, 0.5996], ["N", 0.333, 0.5008, 0.6007], ["N", 0.492, 0.8349, 0.5994], ["N", 0.4956, 0.3283, 0.6006], ["N", 0.6622, 0.6652, 0.5988], ["N", 0.8271, 0.9941, 0.6007], ["N", 0.6696, 0.1669, 0.6015], ["N", 0.8263, 0.4986, 0.603], ["N", 0.9979, 0.8337, 0.5991], ["N", 0.9994, 0.334, 0.6029], ["Ga", 0.1659, 0.6655, 0.5562], ["Ga", 0.3349, 0.0005, 0.5562], ["Ga", 0.1655, 0.167, 0.5572], ["Ga", 0.333, 0.4994, 0.5577], ["Ga", 0.4991, 0.8341, 0.557], ["Ga", 0.4997, 0.3329, 0.5575], ["Ga", 0.6655, 0.6666, 0.5567], ["Ga", 0.8324, 0.9994, 0.5579], ["Ga", 0.6676, 0.1664, 0.5581], ["Ga", 0.8324, 0.4995, 0.5579], ["Ga", 0.9995, 0.834, 0.5565], ["Ga", 0.0001, 0.3328, 0.5587], ["N", 0.0, 0.5, 0.5433], ["N", 0.1667, 0.8333, 0.5433], ["N", 0.0, 0.0, 0.5433], ["N", 0.1667, 0.3333, 0.5433], ["N", 0.3333, 0.6667, 0.5433], ["N", 0.3333, 0.1667, 0.5433], ["N", 0.5, 0.5, 0.5433], ["N", 0.6667, 0.8333, 0.5433], ["N", 0.5, 0.0, 0.5433], ["N", 0.6667, 0.3333, 0.5433], ["N", 0.8333, 0.6667, 0.5433], ["N", 0.8333, 0.1667, 0.5433], ["Ga", 0.0, 0.5, 0.5004], ["Ga", 0.1667, 0.8333, 0.5004], ["Ga", 0.0, 0.0, 0.5004], ["Ga", 0.1667, 0.3333, 0.5004], ["Ga", 0.3333, 0.6667, 0.5004], ["Ga", 0.3333, 0.1667, 0.5004], ["Ga", 0.5, 0.5, 0.5004], ["Ga", 0.6667, 0.8333, 0.5004], ["Ga", 0.5, 0.0, 0.5004], ["Ga", 0.6667, 0.3333, 0.5004], ["Ga", 0.8333, 0.6667, 0.5004], ["Ga", 0.8333, 0.1667, 0.5004], ["N", 0.1667, 0.6667, 0.4864], ["N", 0.3333, 1.0, 0.4864], ["N", 0.1667, 0.1667, 0.4864], ["N", 0.3333, 0.5, 0.4864], ["N", 0.5, 0.8333, 0.4864], ["N", 0.5, 0.3333, 0.4864], ["N", 0.6667, 0.6667, 0.4864], ["N", 0.8333, 1.0, 0.4864], ["N", 0.6667, 0.1667, 0.4864], ["N", 0.8333, 0.5, 0.4864], ["N", 0.0, 0.8333, 0.4864], ["N", 1.0, 0.3333, 0.4864], ["Ga", 0.1667, 0.6667, 0.4436], ["Ga", 0.3333, 1.0, 0.4436], ["Ga", 0.1667, 0.1667, 0.4436], ["Ga", 0.3333, 0.5, 0.4436], ["Ga", 0.5, 0.8333, 0.4436], ["Ga", 0.5, 0.3333, 0.4436], ["Ga", 0.6667, 0.6667, 0.4436], ["Ga", 0.8333, 1.0, 0.4436], ["Ga", 0.6667, 0.1667, 0.4436], ["Ga", 0.8333, 0.5, 0.4436], ["Ga", 0.0, 0.8333, 0.4436], ["Ga", 1.0, 0.3333, 0.4436], ["N", 0.0, 0.5, 0.4296], ["N", 0.1667, 0.8333, 0.4296], ["N", 0.0, 0.0, 0.4296], ["N", 0.1667, 0.3333, 0.4296], ["N", 0.3333, 0.6667, 0.4296], ["N", 0.3333, 0.1667, 0.4296], ["N", 0.5, 0.5, 0.4296], ["N", 0.6667, 0.8333, 0.4296], ["N", 0.5, 0.0, 0.4296], ["N", 0.6667, 0.3333, 0.4296], ["N", 0.8333, 0.6667, 0.4296], ["N", 0.8333, 0.1667, 0.4296], ["Ga", 0.0, 0.5, 0.3867], ["Ga", 0.1667, 0.8333, 0.3867], ["Ga", 0.0, 0.0, 0.3867], ["Ga", 0.1667, 0.3333, 0.3867], ["Ga", 0.3333, 0.6667, 0.3867], ["Ga", 0.3333, 0.1667, 0.3867], ["Ga", 0.5, 0.5, 0.3867], ["Ga", 0.6667, 0.8333, 0.3867], ["Ga", 0.5, 0.0, 0.3867], ["Ga", 0.6667, 0.3333, 0.3867], ["Ga", 0.8333, 0.6667, 0.3867], ["Ga", 0.8333, 0.1667, 0.3867], ["N", 0.1667, 0.6667, 0.3727], ["N", 0.3333, 1.0, 0.3727], ["N", 0.1667, 0.1667, 0.3727], ["N", 0.3333, 0.5, 0.3727], ["N", 0.5, 0.8333, 0.3727], ["N", 0.5, 0.3333, 0.3727], ["N", 0.6667, 0.6667, 0.3727], ["N", 0.8333, 1.0, 0.3727], ["N", 0.6667, 0.1667, 0.3727], ["N", 0.8333, 0.5, 0.3727], ["N", 0.0, 0.8333, 0.3727], ["N", 1.0, 0.3333, 0.3727], ["H", 0.3333, 1.0, 0.3504], ["H", 0.1667, 0.1667, 0.3504], ["H", 0.3333, 0.5, 0.3504], ["H", 0.5, 0.8333, 0.3504], ["H", 0.6667, 0.6667, 0.3504], ["H", 0.6667, 0.1667, 0.3504], ["H", 0.8333, 0.5, 0.3504], ["H", 0.0, 0.8333, 0.3504], ["H", 1.0, 0.3333, 0.3504], ["Ga", 0.0109, 0.5058, 0.0007], ["Ga", 0.174, 0.8441, 0.9982], ["Ga", 0.0053, 0.0053, 0.001], ["Ga", 0.1765, 0.3336, 0.0013], ["Ga", 0.3412, 0.6699, 0.9973], ["Ga", 0.3488, 0.1719, 0.001], ["Ga", 0.5059, 0.5029, 0.9984], ["Ga", 0.6735, 0.8392, 0.0014], ["Ga", 0.5111, 0.0074, 0.0004], ["Ga", 0.6809, 0.344, 0.0005], ["Ga", 0.8428, 0.6731, 0.001], ["Ga", 0.8435, 0.1733, 0.0018], ["N", 0.1761, 0.6758, 0.0121], ["N", 0.3431, 0.0029, 0.0144], ["N", 0.1786, 0.1685, 0.0144], ["N", 0.3403, 0.504, 0.0134], ["N", 0.5035, 0.8359, 0.0138], ["N", 0.5121, 0.3412, 0.0138], ["N", 0.6723, 0.6704, 0.013], ["N", 0.839, 0.0043, 0.0155], ["N", 0.6758, 0.1756, 0.0146], ["N", 0.8448, 0.5066, 0.0152], ["N", 0.0074, 0.8401, 0.0141], ["N", 0.0109, 0.3393, 0.0141], ["Ga", 0.1688, 0.6688, 0.0558], ["Ga", 0.3343, 0.9998, 0.0568], ["Ga", 0.1682, 0.1666, 0.057], ["Ga", 0.3347, 0.5012, 0.0563], ["Ga", 0.4996, 0.8332, 0.0565], ["Ga", 0.5017, 0.3347, 0.0567], ["Ga", 0.6671, 0.6668, 0.0564], ["Ga", 0.8339, 0.0002, 0.0575], ["Ga", 0.6674, 0.1678, 0.0571], ["Ga", 0.8347, 0.5005, 0.0573], ["Ga", 0.0015, 0.8344, 0.0567], ["Ga", 0.0014, 0.3343, 0.0571], ["N", 0.0, 0.5, 0.0709], ["N", 0.1667, 0.8333, 0.0709], ["N", 0.0, 0.0, 0.0709], ["N", 0.1667, 0.3333, 0.0709], ["N", 0.3333, 0.6667, 0.0709], ["N", 0.3333, 0.1667, 0.0709], ["N", 0.5, 0.5, 0.0709], ["N", 0.6667, 0.8333, 0.0709], ["N", 0.5, 0.0, 0.0709], ["N", 0.6667, 0.3333, 0.0709], ["N", 0.8333, 0.6667, 0.0709], ["N", 0.8333, 0.1667, 0.0709], ["Ga", 0.0, 0.5, 0.1137], ["Ga", 0.1667, 0.8333, 0.1137], ["Ga", 0.0, 0.0, 0.1137], ["Ga", 0.1667, 0.3333, 0.1137], ["Ga", 0.3333, 0.6667, 0.1137], ["Ga", 0.3333, 0.1667, 0.1137], ["Ga", 0.5, 0.5, 0.1137], ["Ga", 0.6667, 0.8333, 0.1137], ["Ga", 0.5, 0.0, 0.1137], ["Ga", 0.6667, 0.3333, 0.1137], ["Ga", 0.8333, 0.6667, 0.1137], ["Ga", 0.8333, 0.1667, 0.1137], ["N", 0.1667, 0.6667, 0.1277], ["N", 0.3333, 1.0, 0.1277], ["N", 0.1667, 0.1667, 0.1277], ["N", 0.3333, 0.5, 0.1277], ["N", 0.5, 0.8333, 0.1277], ["N", 0.5, 0.3333, 0.1277], ["N", 0.6667, 0.6667, 0.1277], ["N", 0.8333, 1.0, 0.1277], ["N", 0.6667, 0.1667, 0.1277], ["N", 0.8333, 0.5, 0.1277], ["N", 0.0, 0.8333, 0.1277], ["N", 1.0, 0.3333, 0.1277], ["Ga", 0.1667, 0.6667, 0.1705], ["Ga", 0.3333, 1.0, 0.1705], ["Ga", 0.1667, 0.1667, 0.1705], ["Ga", 0.3333, 0.5, 0.1705], ["Ga", 0.5, 0.8333, 0.1705], ["Ga", 0.5, 0.3333, 0.1705], ["Ga", 0.6667, 0.6667, 0.1705], ["Ga", 0.8333, 1.0, 0.1705], ["Ga", 0.6667, 0.1667, 0.1705], ["Ga", 0.8333, 0.5, 0.1705], ["Ga", 0.0, 0.8333, 0.1705], ["Ga", 1.0, 0.3333, 0.1705], ["N", 0.0, 0.5, 0.1845], ["N", 0.1667, 0.8333, 0.1845], ["N", 0.0, 0.0, 0.1845], ["N", 0.1667, 0.3333, 0.1845], ["N", 0.3333, 0.6667, 0.1845], ["N", 0.3333, 0.1667, 0.1845], ["N", 0.5, 0.5, 0.1845], ["N", 0.6667, 0.8333, 0.1845], ["N", 0.5, 0.0, 0.1845], ["N", 0.6667, 0.3333, 0.1845], ["N", 0.8333, 0.6667, 0.1845], ["N", 0.8333, 0.1667, 0.1845], ["Ga", 0.0, 0.5, 0.2274], ["Ga", 0.1667, 0.8333, 0.2274], ["Ga", 0.0, 0.0, 0.2274], ["Ga", 0.1667, 0.3333, 0.2274], ["Ga", 0.3333, 0.6667, 0.2274], ["Ga", 0.3333, 0.1667, 0.2274], ["Ga", 0.5, 0.5, 0.2274], ["Ga", 0.6667, 0.8333, 0.2274], ["Ga", 0.5, 0.0, 0.2274], ["Ga", 0.6667, 0.3333, 0.2274], ["Ga", 0.8333, 0.6667, 0.2274], ["Ga", 0.8333, 0.1667, 0.2274], ["N", 0.1667, 0.6667, 0.2414], ["N", 0.3333, 1.0, 0.2414], ["N", 0.1667, 0.1667, 0.2414], ["N", 0.3333, 0.5, 0.2414], ["N", 0.5, 0.8333, 0.2414], ["N", 0.5, 0.3333, 0.2414], ["N", 0.6667, 0.6667, 0.2414], ["N", 0.8333, 1.0, 0.2414], ["N", 0.6667, 0.1667, 0.2414], ["N", 0.8333, 0.5, 0.2414], ["N", 0.0, 0.8333, 0.2414], ["N", 1.0, 0.3333, 0.2414], ["H", 0.3333, 1.0, 0.2637], ["H", 0.1667, 0.1667, 0.2637], ["H", 0.3333, 0.5, 0.2637], ["H", 0.5, 0.8333, 0.2637], ["H", 0.6667, 0.6667, 0.2637], ["H", 0.6667, 0.1667, 0.2637], ["H", 0.8333, 0.5, 0.2637], ["H", 0.0, 0.8333, 0.2637], ["H", 1.0, 0.3333, 0.2637], ["O", 0.1799, 0.8244, 0.6495], ["Si", 0.8953, 0.8402, 0.6742], ["O", 0.7006, 0.9497, 0.8535], ["O", 0.0318, 0.4393, 0.8894], ["O", 0.1754, 0.9162, 0.7534], ["O", 0.5879, 0.6278, 0.9077], ["O", 0.1462, 0.9213, 0.8766], ["O", 0.6518, 0.3127, 0.6597], ["O", 0.6399, 0.0166, 0.8009], ["O", 0.989, 0.7976, 0.6944], ["O", 0.3897, 0.3489, 0.794], ["O", 0.5534, 0.6274, 0.7813], ["O", 0.8129, 0.5334, 0.7743], ["Er", 0.5098, 0.7602, 0.923], ["O", 0.8594, 0.4977, 0.8592], ["Si", 0.8717, 0.5285, 0.949], ["O", 0.0604, 0.5319, 0.8099], ["O", 0.5092, 0.4928, 0.6541], ["Er", 0.0458, 0.4479, 0.7592], ["O", 0.7714, 0.2869, 0.9006], ["O", 0.5452, 0.3772, 0.9084], ["Si", 0.4904, 0.4734, 0.924], ["O", 0.0717, 0.3183, 0.7267], ["O", 0.671, 0.8709, 0.9614], ["Er", 0.8125, 0.5201, 0.6803], ["Si", 0.2788, 0.0362, 0.9406], ["Er", 0.3782, 0.3012, 0.6789], ["O", 0.8668, 0.9267, 0.8142], ["O", 0.8171, 0.6964, 0.6538], ["O", 0.5621, 0.0344, 0.9604], ["O", 0.1938, 0.3311, 0.6569], ["Er", 0.6083, 0.1058, 0.7545], ["Er", 0.8807, 0.166, 0.8817], ["O", 0.5275, 0.2139, 0.8084], ["Er", 0.7604, 0.6751, 0.8021], ["O", 0.0399, 0.2124, 0.9146], ["O", 0.4018, 0.2917, 0.8523], ["Si", 0.2589, 0.8341, 0.7649], ["O", 0.0737, 0.1384, 0.7741], ["Er", 0.243, 0.2963, 0.7457], ["O", 0.8762, 0.8091, 0.7632], ["Si", 0.8845, 0.4401, 0.8893], ["O", 0.883, 0.4765, 0.7245], ["Er", 0.5444, 0.5097, 0.8624], ["O", 0.2653, 0.4775, 0.7766], ["O", 0.1847, 0.1439, 0.7059], ["Si", 0.1056, 0.6924, 0.8185], ["Er", 0.5815, 0.2151, 0.9267], ["O", 0.0886, 0.2719, 0.8541], ["Si", 0.7405, 0.4556, 0.7431], ["O", 0.4953, 0.9964, 0.8525], ["Er", 0.3177, 0.8741, 0.8775], ["O", 0.3847, 0.4435, 0.712], ["O", 0.3431, 0.6517, 0.9571], ["Er", 0.8613, 0.091, 0.7825], ["O", 0.1977, 0.112, 0.9247], ["O", 0.279, 0.6493, 0.6527], ["O", 0.7275, 0.3818, 0.9592], ["O", 0.813, 0.8843, 0.6969], ["Er", 0.0293, 0.193, 0.6866], ["O", 0.3374, 0.4298, 0.9096], ["O", 0.757, 0.735, 0.8534], ["O", 0.4415, 0.1499, 0.6972], ["Si", 0.8147, 0.9012, 0.8481], ["Er", 0.9572, 0.7366, 0.8703], ["O", 0.9394, 0.9882, 0.8709], ["Er", 0.6716, 0.7703, 0.74], ["O", 0.4136, 0.9153, 0.754], ["O", 0.7661, 0.2001, 0.8426], ["O", 0.0073, 0.5507, 0.6564], ["O", 0.2451, 0.0987, 0.8211], ["Er", 0.7539, 0.3646, 0.8149], ["O", 0.9996, 0.0314, 0.9618], ["Si", 0.7014, 0.0246, 0.9496], ["O", 0.1868, 0.7353, 0.6993], ["Er", 0.4253, 0.6081, 0.6797], ["O", 0.8363, 0.1614, 0.9616], ["O", 0.2953, 0.1168, 0.6505], ["O", 0.5041, 0.4921, 0.9587], ["O", 0.5246, 0.0297, 0.6561], ["Si", 0.6364, 0.041, 0.8353], ["Er", 0.0798, 0.9667, 0.7915], ["Si", 0.4026, 0.5073, 0.7955], ["O", 0.8462, 0.1384, 0.6571], ["O", 0.3762, 0.0242, 0.9154], ["Er", 0.2235, 0.9716, 0.6885], ["O", 0.1443, 0.674, 0.7561], ["Er", 0.1831, 0.4805, 0.9279], ["O", 0.2369, 0.8218, 0.8013], ["Si", 0.5719, 0.1614, 0.6792], ["O", 0.9946, 0.9779, 0.6547], ["O", 0.0047, 0.5086, 0.959], ["Si", 0.1632, 0.686, 0.6663], ["Si", 0.0957, 0.1631, 0.9418], ["O", 0.8925, 0.5585, 0.9131], ["O", 0.7253, 0.5709, 0.7218], ["O", 0.6536, 0.4885, 0.8267], ["Er", 0.9818, 0.7191, 0.7382], ["O", 0.8433, 0.2799, 0.7776], ["O", 0.3927, 0.165, 0.9616], ["Si", 0.4012, 0.2384, 0.8184], ["O", 0.1736, 0.3108, 0.9609], ["O", 0.5954, 0.7913, 0.6515], ["Er", 0.6642, 0.9559, 0.6841], ["O", 0.3928, 0.5425, 0.8305], ["O", 0.1878, 0.8959, 0.959], ["Er", 0.1778, 0.4915, 0.849], ["O", 0.869, 0.661, 0.9619], ["O", 0.668, 0.1446, 0.7035], ["O", 0.9846, 0.7389, 0.8194], ["O", 0.1481, 0.6954, 0.8527], ["O", 0.7333, 0.9922, 0.7454], ["O", 0.6824, 0.0036, 0.9146], ["Er", 0.1811, 0.1433, 0.8706], ["O", 0.3246, 0.6856, 0.8957], ["O", 0.6115, 0.305, 0.7462], ["O", 0.527, 0.77, 0.7098]]}, "structure_after_r2scan": {"lattice_angstrom": [[9.567, 5.524, 0.0], [-9.567, 5.524, 0.0], [0.0, 0.0, 45.689]], "sites_fractional": [["Ga", 0.9963, 0.5003, 0.6152], ["Ga", 0.1648, 0.8328, 0.6099], ["Ga", 0.9948, 0.9948, 0.615], ["Ga", 0.1659, 0.3306, 0.6171], ["Ga", 0.3256, 0.6643, 0.6126], ["Ga", 0.3202, 0.1547, 0.613], ["Ga", 0.4975, 0.4961, 0.6152], ["Ga", 0.6517, 0.823, 0.6145], ["Ga", 0.4963, 0.9986, 0.6148], ["Ga", 0.657, 0.3227, 0.6157], ["Ga", 0.8259, 0.6684, 0.6132], ["Ga", 0.831, 0.1572, 0.6184], ["N", 0.1582, 0.6606, 0.5984], ["N", 0.3335, 0.9973, 0.5984], ["N", 0.1565, 0.1629, 0.5999], ["N", 0.3302, 0.4977, 0.601], ["N", 0.4903, 0.8321, 0.5995], ["N", 0.4938, 0.3254, 0.6011], ["N", 0.6595, 0.6615, 0.5993], ["N", 0.8253, 0.9909, 0.6012], ["N", 0.6678, 0.1642, 0.6016], ["N", 0.8246, 0.4956, 0.603], ["N", 0.9949, 0.8303, 0.5995], ["N", 0.9961, 0.3314, 0.6033], ["Ga", 0.1657, 0.6653, 0.5565], ["Ga", 0.3348, 0.0005, 0.5565], ["Ga", 0.1647, 0.1664, 0.5575], ["Ga", 0.3327, 0.4991, 0.558], ["Ga", 0.4989, 0.8338, 0.5572], ["Ga", 0.4995, 0.3325, 0.5579], ["Ga", 0.6652, 0.6663, 0.5571], ["Ga", 0.8322, 0.999, 0.5583], ["Ga", 0.6676, 0.1663, 0.5583], ["Ga", 0.8321, 0.4992, 0.5581], ["Ga", 0.9989, 0.8338, 0.5569], ["Ga", 0.9996, 0.3325, 0.559], ["N", 0.0, 0.5, 0.5433], ["N", 0.1667, 0.8333, 0.5433], ["N", 0.0, 0.0, 0.5433], ["N", 0.1667, 0.3333, 0.5433], ["N", 0.3333, 0.6667, 0.5433], ["N", 0.3333, 0.1667, 0.5433], ["N", 0.5, 0.5, 0.5433], ["N", 0.6667, 0.8333, 0.5433], ["N", 0.5, 0.0, 0.5433], ["N", 0.6667, 0.3333, 0.5433], ["N", 0.8333, 0.6667, 0.5433], ["N", 0.8333, 0.1667, 0.5433], ["Ga", 0.0, 0.5, 0.5004], ["Ga", 0.1667, 0.8333, 0.5004], ["Ga", 0.0, 0.0, 0.5004], ["Ga", 0.1667, 0.3333, 0.5004], ["Ga", 0.3333, 0.6667, 0.5004], ["Ga", 0.3333, 0.1667, 0.5004], ["Ga", 0.5, 0.5, 0.5004], ["Ga", 0.6667, 0.8333, 0.5004], ["Ga", 0.5, 0.0, 0.5004], ["Ga", 0.6667, 0.3333, 0.5004], ["Ga", 0.8333, 0.6667, 0.5004], ["Ga", 0.8333, 0.1667, 0.5004], ["N", 0.1667, 0.6667, 0.4864], ["N", 0.3333, 1.0, 0.4864], ["N", 0.1667, 0.1667, 0.4864], ["N", 0.3333, 0.5, 0.4864], ["N", 0.5, 0.8333, 0.4864], ["N", 0.5, 0.3333, 0.4864], ["N", 0.6667, 0.6667, 0.4864], ["N", 0.8333, 1.0, 0.4864], ["N", 0.6667, 0.1667, 0.4864], ["N", 0.8333, 0.5, 0.4864], ["N", 0.0, 0.8333, 0.4864], ["N", 1.0, 0.3333, 0.4864], ["Ga", 0.1667, 0.6667, 0.4436], ["Ga", 0.3333, 1.0, 0.4436], ["Ga", 0.1667, 0.1667, 0.4436], ["Ga", 0.3333, 0.5, 0.4436], ["Ga", 0.5, 0.8333, 0.4436], ["Ga", 0.5, 0.3333, 0.4436], ["Ga", 0.6667, 0.6667, 0.4436], ["Ga", 0.8333, 1.0, 0.4436], ["Ga", 0.6667, 0.1667, 0.4436], ["Ga", 0.8333, 0.5, 0.4436], ["Ga", 0.0, 0.8333, 0.4436], ["Ga", 1.0, 0.3333, 0.4436], ["N", 0.0, 0.5, 0.4296], ["N", 0.1667, 0.8333, 0.4296], ["N", 0.0, 0.0, 0.4296], ["N", 0.1667, 0.3333, 0.4296], ["N", 0.3333, 0.6667, 0.4296], ["N", 0.3333, 0.1667, 0.4296], ["N", 0.5, 0.5, 0.4296], ["N", 0.6667, 0.8333, 0.4296], ["N", 0.5, 0.0, 0.4296], ["N", 0.6667, 0.3333, 0.4296], ["N", 0.8333, 0.6667, 0.4296], ["N", 0.8333, 0.1667, 0.4296], ["Ga", 0.0, 0.5, 0.3867], ["Ga", 0.1667, 0.8333, 0.3867], ["Ga", 0.0, 0.0, 0.3867], ["Ga", 0.1667, 0.3333, 0.3867], ["Ga", 0.3333, 0.6667, 0.3867], ["Ga", 0.3333, 0.1667, 0.3867], ["Ga", 0.5, 0.5, 0.3867], ["Ga", 0.6667, 0.8333, 0.3867], ["Ga", 0.5, 0.0, 0.3867], ["Ga", 0.6667, 0.3333, 0.3867], ["Ga", 0.8333, 0.6667, 0.3867], ["Ga", 0.8333, 0.1667, 0.3867], ["N", 0.1667, 0.6667, 0.3727], ["N", 0.3333, 1.0, 0.3727], ["N", 0.1667, 0.1667, 0.3727], ["N", 0.3333, 0.5, 0.3727], ["N", 0.5, 0.8333, 0.3727], ["N", 0.5, 0.3333, 0.3727], ["N", 0.6667, 0.6667, 0.3727], ["N", 0.8333, 1.0, 0.3727], ["N", 0.6667, 0.1667, 0.3727], ["N", 0.8333, 0.5, 0.3727], ["N", 0.0, 0.8333, 0.3727], ["N", 1.0, 0.3333, 0.3727], ["H", 0.3333, 1.0, 0.3504], ["H", 0.1667, 0.1667, 0.3504], ["H", 0.3333, 0.5, 0.3504], ["H", 0.5, 0.8333, 0.3504], ["H", 0.6667, 0.6667, 0.3504], ["H", 0.6667, 0.1667, 0.3504], ["H", 0.8333, 0.5, 0.3504], ["H", 0.0, 0.8333, 0.3504], ["H", 1.0, 0.3333, 0.3504], ["Ga", 0.0086, 0.5059, 0.0002], ["Ga", 0.1729, 0.8447, 0.9978], ["Ga", 0.0036, 0.0053, 0.0005], ["Ga", 0.1728, 0.3329, 0.9993], ["Ga", 0.3397, 0.6696, 0.9974], ["Ga", 0.347, 0.1722, 0.0004], ["Ga", 0.5032, 0.5024, 0.9979], ["Ga", 0.6715, 0.8395, 0.0009], ["Ga", 0.5091, 0.0075, 0.9998], ["Ga", 0.6787, 0.3431, 1.0], ["Ga", 0.8407, 0.6726, 0.0005], ["Ga", 0.8411, 0.1725, 0.001], ["N", 0.1742, 0.6758, 0.0119], ["N", 0.3418, 0.0035, 0.0141], ["N", 0.1772, 0.1698, 0.0137], ["N", 0.3371, 0.5018, 0.013], ["N", 0.5021, 0.8366, 0.0137], ["N", 0.5107, 0.341, 0.0134], ["N", 0.6702, 0.6702, 0.0126], ["N", 0.8376, 0.0043, 0.0153], ["N", 0.6742, 0.1752, 0.0143], ["N", 0.8426, 0.506, 0.0149], ["N", 0.0059, 0.8398, 0.0138], ["N", 0.0086, 0.339, 0.0135], ["Ga", 0.1684, 0.6688, 0.0556], ["Ga", 0.3343, 0.9999, 0.0566], ["Ga", 0.1682, 0.1673, 0.0565], ["Ga", 0.3338, 0.5004, 0.056], ["Ga", 0.4994, 0.8335, 0.0564], ["Ga", 0.5016, 0.3347, 0.0564], ["Ga", 0.6667, 0.6668, 0.0561], ["Ga", 0.8338, 0.0003, 0.0573], ["Ga", 0.6673, 0.1678, 0.0568], ["Ga", 0.8344, 0.5004, 0.0571], ["Ga", 0.0012, 0.8344, 0.0565], ["Ga", 0.0013, 0.3342, 0.0566], ["N", 0.0, 0.5, 0.0709], ["N", 0.1667, 0.8333, 0.0709], ["N", 0.0, 0.0, 0.0709], ["N", 0.1667, 0.3333, 0.0709], ["N", 0.3333, 0.6667, 0.0709], ["N", 0.3333, 0.1667, 0.0709], ["N", 0.5, 0.5, 0.0709], ["N", 0.6667, 0.8333, 0.0709], ["N", 0.5, 0.0, 0.0709], ["N", 0.6667, 0.3333, 0.0709], ["N", 0.8333, 0.6667, 0.0709], ["N", 0.8333, 0.1667, 0.0709], ["Ga", 0.0, 0.5, 0.1137], ["Ga", 0.1667, 0.8333, 0.1137], ["Ga", 0.0, 0.0, 0.1137], ["Ga", 0.1667, 0.3333, 0.1137], ["Ga", 0.3333, 0.6667, 0.1137], ["Ga", 0.3333, 0.1667, 0.1137], ["Ga", 0.5, 0.5, 0.1137], ["Ga", 0.6667, 0.8333, 0.1137], ["Ga", 0.5, 0.0, 0.1137], ["Ga", 0.6667, 0.3333, 0.1137], ["Ga", 0.8333, 0.6667, 0.1137], ["Ga", 0.8333, 0.1667, 0.1137], ["N", 0.1667, 0.6667, 0.1277], ["N", 0.3333, 1.0, 0.1277], ["N", 0.1667, 0.1667, 0.1277], ["N", 0.3333, 0.5, 0.1277], ["N", 0.5, 0.8333, 0.1277], ["N", 0.5, 0.3333, 0.1277], ["N", 0.6667, 0.6667, 0.1277], ["N", 0.8333, 1.0, 0.1277], ["N", 0.6667, 0.1667, 0.1277], ["N", 0.8333, 0.5, 0.1277], ["N", 0.0, 0.8333, 0.1277], ["N", 1.0, 0.3333, 0.1277], ["Ga", 0.1667, 0.6667, 0.1705], ["Ga", 0.3333, 1.0, 0.1705], ["Ga", 0.1667, 0.1667, 0.1705], ["Ga", 0.3333, 0.5, 0.1705], ["Ga", 0.5, 0.8333, 0.1705], ["Ga", 0.5, 0.3333, 0.1705], ["Ga", 0.6667, 0.6667, 0.1705], ["Ga", 0.8333, 1.0, 0.1705], ["Ga", 0.6667, 0.1667, 0.1705], ["Ga", 0.8333, 0.5, 0.1705], ["Ga", 0.0, 0.8333, 0.1705], ["Ga", 1.0, 0.3333, 0.1705], ["N", 0.0, 0.5, 0.1845], ["N", 0.1667, 0.8333, 0.1845], ["N", 0.0, 0.0, 0.1845], ["N", 0.1667, 0.3333, 0.1845], ["N", 0.3333, 0.6667, 0.1845], ["N", 0.3333, 0.1667, 0.1845], ["N", 0.5, 0.5, 0.1845], ["N", 0.6667, 0.8333, 0.1845], ["N", 0.5, 0.0, 0.1845], ["N", 0.6667, 0.3333, 0.1845], ["N", 0.8333, 0.6667, 0.1845], ["N", 0.8333, 0.1667, 0.1845], ["Ga", 0.0, 0.5, 0.2274], ["Ga", 0.1667, 0.8333, 0.2274], ["Ga", 0.0, 0.0, 0.2274], ["Ga", 0.1667, 0.3333, 0.2274], ["Ga", 0.3333, 0.6667, 0.2274], ["Ga", 0.3333, 0.1667, 0.2274], ["Ga", 0.5, 0.5, 0.2274], ["Ga", 0.6667, 0.8333, 0.2274], ["Ga", 0.5, 0.0, 0.2274], ["Ga", 0.6667, 0.3333, 0.2274], ["Ga", 0.8333, 0.6667, 0.2274], ["Ga", 0.8333, 0.1667, 0.2274], ["N", 0.1667, 0.6667, 0.2414], ["N", 0.3333, 1.0, 0.2414], ["N", 0.1667, 0.1667, 0.2414], ["N", 0.3333, 0.5, 0.2414], ["N", 0.5, 0.8333, 0.2414], ["N", 0.5, 0.3333, 0.2414], ["N", 0.6667, 0.6667, 0.2414], ["N", 0.8333, 1.0, 0.2414], ["N", 0.6667, 0.1667, 0.2414], ["N", 0.8333, 0.5, 0.2414], ["N", 0.0, 0.8333, 0.2414], ["N", 1.0, 0.3333, 0.2414], ["H", 0.3333, 1.0, 0.2637], ["H", 0.1667, 0.1667, 0.2637], ["H", 0.3333, 0.5, 0.2637], ["H", 0.5, 0.8333, 0.2637], ["H", 0.6667, 0.6667, 0.2637], ["H", 0.6667, 0.1667, 0.2637], ["H", 0.8333, 0.5, 0.2637], ["H", 0.0, 0.8333, 0.2637], ["H", 1.0, 0.3333, 0.2637], ["O", 0.1742, 0.8218, 0.6494], ["Si", 0.8825, 0.8253, 0.6754], ["O", 0.68, 0.9363, 0.8524], ["O", 0.0233, 0.432, 0.8888], ["O", 0.1463, 0.8981, 0.7545], ["O", 0.5689, 0.6239, 0.9067], ["O", 0.121, 0.9053, 0.8774], ["O", 0.6523, 0.3065, 0.6604], ["O", 0.6197, 0.0054, 0.8], ["O", 0.9768, 0.782, 0.6955], ["O", 0.3632, 0.33, 0.7943], ["O", 0.5313, 0.6097, 0.782], ["O", 0.7901, 0.5168, 0.7747], ["Er", 0.5024, 0.7618, 0.9229], ["O", 0.843, 0.4809, 0.8583], ["Si", 0.8648, 0.5251, 0.9482], ["O", 0.0422, 0.518, 0.8093], ["O", 0.4934, 0.4803, 0.6548], ["Er", 0.0249, 0.4338, 0.7595], ["O", 0.7602, 0.2776, 0.9008], ["O", 0.5294, 0.3746, 0.9073], ["Si", 0.4744, 0.4707, 0.9235], ["O", 0.0538, 0.3063, 0.7265], ["O", 0.662, 0.8692, 0.9611], ["Er", 0.8086, 0.5108, 0.6815], ["Si", 0.2731, 0.0351, 0.9398], ["Er", 0.362, 0.2913, 0.6799], ["O", 0.8424, 0.9097, 0.8129], ["O", 0.8082, 0.6823, 0.6545], ["O", 0.5575, 0.0369, 0.9595], ["O", 0.1817, 0.3221, 0.6573], ["Er", 0.5884, 0.0842, 0.7543], ["Er", 0.854, 0.1452, 0.8806], ["O", 0.4991, 0.1969, 0.8107], ["Er", 0.7373, 0.6548, 0.8022], ["O", 0.0204, 0.1826, 0.9107], ["O", 0.3679, 0.2758, 0.853], ["Si", 0.2341, 0.8181, 0.7646], ["O", 0.0499, 0.1212, 0.7731], ["Er", 0.2184, 0.2828, 0.7458], ["O", 0.8494, 0.7893, 0.7633], ["Si", 0.8741, 0.4295, 0.8887], ["O", 0.8698, 0.4625, 0.7253], ["Er", 0.5165, 0.4915, 0.862], ["O", 0.2417, 0.46, 0.7765], ["O", 0.1712, 0.1343, 0.706], ["Si", 0.0864, 0.6779, 0.8187], ["Er", 0.5703, 0.2178, 0.926], ["O", 0.051, 0.2465, 0.8516], ["Si", 0.7236, 0.4367, 0.7434], ["O", 0.4631, 0.965, 0.8508], ["Er", 0.2933, 0.8617, 0.8782], ["O", 0.3633, 0.4319, 0.7121], ["O", 0.3417, 0.6517, 0.9574], ["Er", 0.8417, 0.0785, 0.7825], ["O", 0.1924, 0.1114, 0.9243], ["O", 0.2754, 0.6451, 0.6529], ["O", 0.7206, 0.3782, 0.9584], ["O", 0.7955, 0.8643, 0.6978], ["Er", 0.0205, 0.1865, 0.6867], ["O", 0.3205, 0.4287, 0.9099], ["O", 0.7338, 0.717, 0.8519], ["O", 0.43, 0.1426, 0.6956], ["Si", 0.7905, 0.8832, 0.8468], ["Er", 0.9352, 0.7207, 0.8688], ["O", 0.9147, 0.9683, 0.8696], ["Er", 0.6528, 0.7579, 0.741], ["O", 0.3889, 0.9048, 0.7533], ["O", 0.7317, 0.1822, 0.8434], ["O", 0.0047, 0.5493, 0.6571], ["O", 0.2148, 0.0793, 0.8214], ["Er", 0.7217, 0.3424, 0.8152], ["O", 0.9952, 0.0287, 0.9615], ["Si", 0.6946, 0.0233, 0.9488], ["O", 0.1929, 0.7433, 0.6989], ["Er", 0.415, 0.598, 0.6803], ["O", 0.8313, 0.1584, 0.9608], ["O", 0.2784, 0.1097, 0.6507], ["O", 0.4926, 0.4832, 0.9583], ["O", 0.5203, 0.023, 0.6557], ["Si", 0.6087, 0.0225, 0.8346], ["Er", 0.0531, 0.9515, 0.7915], ["Si", 0.3787, 0.4892, 0.7958], ["O", 0.838, 0.1282, 0.6578], ["O", 0.37, 0.0256, 0.914], ["Er", 0.2107, 0.9644, 0.6884], ["O", 0.1202, 0.6584, 0.7549], ["Er", 0.1806, 0.4966, 0.9272], ["O", 0.2166, 0.8032, 0.8008], ["Si", 0.5636, 0.1522, 0.6793], ["O", 0.9815, 0.9644, 0.656], ["O", 1.0, 0.5092, 0.9584], ["Si", 0.162, 0.6859, 0.6667], ["Si", 0.0835, 0.1583, 0.9401], ["O", 0.8825, 0.5506, 0.9121], ["O", 0.7082, 0.5497, 0.7212], ["O", 0.6286, 0.4703, 0.8274], ["Er", 0.9566, 0.7046, 0.7395], ["O", 0.8277, 0.2661, 0.7781], ["O", 0.388, 0.1635, 0.9608], ["Si", 0.3703, 0.2193, 0.8194], ["O", 0.1537, 0.3086, 0.9586], ["O", 0.5881, 0.7832, 0.6518], ["Er", 0.6546, 0.9433, 0.6848], ["O", 0.3639, 0.5215, 0.8308], ["O", 0.1851, 0.8945, 0.9585], ["Er", 0.143, 0.4612, 0.8458], ["O", 0.8607, 0.6565, 0.9613], ["O", 0.6509, 0.1263, 0.7042], ["O", 0.9641, 0.724, 0.8192], ["O", 0.1283, 0.6814, 0.8529], ["O", 0.7144, 0.9754, 0.746], ["O", 0.6751, 0.996, 0.9139], ["Er", 0.1474, 0.1213, 0.8715], ["O", 0.3094, 0.6932, 0.9003], ["O", 0.5976, 0.2847, 0.7475], ["O", 0.5159, 0.7594, 0.7095]]}, "definitions": "The barrier for holes is the channel's valence edge less the insulator's, and that for electrons is the insulator's conduction edge less the channel's. By our own rule, the glass's valence edge passes over one filled level for every 20 anions, which in oxides usually puts it 0.2 to 0.7 eV under the highest, and with nitrogen can put it further. Its conduction edge passes over up to as many empty levels that are spread over fewer than ten atoms.", "run_times": ["r²SCAN and HSE06 on the channel's crystal in our DFT code (4 atoms): 11 s on 16 vCPUs (Intel Xeon).", "melt, quench and vibrations of the glass with PET-MAD, 6 runs (108 atoms): 852 to 1,133 s each on 4 vCPUs (Intel Xeon).", "r²SCAN relaxation of the glass in our DFT code, 6 runs (108 atoms): 168 to 344 s each on 16 vCPUs (AMD EPYC).", "levels of the glass in our DFT code, once with HSE06 and twice with dielectric-dependent PBE0, 6 runs (108 atoms): 267 to 700 s each on 16 vCPUs (AMD EPYC, Intel Xeon).", "melt and quench of the insulator on the channel with PET-MAD, 10 runs (285 atoms): 665 to 1,857 s each on 16 vCPUs (AMD EPYC, Intel Xeon).", "r²SCAN relaxation of the stack in our DFT code, 10 runs (375 atoms): 741 to 1,275 s each on 16 vCPUs (Intel Xeon)."]}